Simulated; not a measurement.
{"formula": "LiTaO3", "space_group": "R3c", "property": "a dopant's or impurity's charge states, levels and formation energy", "of": {"defect": "S on O's site"}, "series": ["Guests on O's site in LiTaO3 (R3c)", "S on O's site in different crystals"], "results": {"r²SCAN": {"method": {"name": "r²SCAN supercell at one k-point, searched from several starting structures in PBEsol, with more supplied afterwards, corrected for its size, and set against HSE06's band edges, with the energies of the states that are stable or nearly so from a larger supercell of 190 atoms", "program": "VASP 6.6.1 for the supercells and the alignment of the band edges, and our DFT code for the host's permittivities, gap in HSE06 and competing phases, with our own scripts for the search, the relaxations and the size correction", "known_error": "As it's run here, against 16 measured levels of s and p elements on a site (12 in Si or Ge), this method was 0.09 eV off on average, or 7% of the gap (34% at worst), where guessing mid-gap is 31% off. That passed our mark. It gave no value for 2 more. The tests of the method as it's run here weren't blind: the calculation, and our rules for which values count, were refined after results on those cases had been seen, though nothing was fitted to them. Formation energies were checked only for 8 interstitial 3d metals in Si, and were 0.43 eV (16%) from measured ones on average, and mostly too low.", "formation_energies": "They are VASP's, all lowered by 0.14 eV, which is our DFT code's difference from it on single points at a charge of 0, each with its own elements. That is because VASP's PAW files here are lighter. At a charge of +6 the shifted energy still lies about 0.17 eV above our DFT code's."}, "values": {"host_band_gap_in_HSE06_eV": 5.44, "stable_charges": [6, 4, 2, 0], "further_charges_may_be_stable": true, "transition_levels": [{"charges": "+6/+4", "above_valence_band_eV": 2.14, "below_conduction_band_eV": 3.3}, {"charges": "+4/+2", "above_valence_band_eV": 2.21, "below_conduction_band_eV": 3.23}, {"charges": "+2/0", "above_valence_band_eV": 2.59, "below_conduction_band_eV": 2.85}], "formation_energy_with_fermi_level_at_valence_band_top_eV": {"+6": -12.06, "+5": -9.27, "+4": -7.78, "+3": -4.9, "+2": -3.36, "+1": -0.48, "0": 1.82}, "formation_energy_with_fermi_level_in_mid_gap_eV": 1.82, "growth_for_these_energies": {"favours_the_defect": "most", "chemical_potentials_from_elements_at_0_K_eV": {"S": 0.0, "O": -2.83}, "in_equilibrium_with": ["solid Li₃TaS₄ (structure by analogy)", "solid LiTa₃O₈ from the Materials Project"]}, "capture_of_a_carrier": {"charge_before": 1, "captures": "hole", "zero_phonon_line_eV": 2.87, "relaxation_energy_eV": 2.33, "mean_phonon_energy_meV": 21, "huang_rhys_factor": 111.9, "classical_barrier_to_nonradiative_capture_eV": 0.03, "emission_peak_if_radiative_eV": null, "emission_width_at_300_K_eV": null}}, "bader_charges": {"method": "Bader's partition of r²SCAN's density in our DFT code, on VASP's structures and spins, in units of e. They are usually much smaller than formal charges.", "by_the_cell's_charge": {"+6": {"guest": 2.57, "atom_that_it_replaces": -1.32, "nearest_neighbours": [{"element": "O", "count": 3, "mean_charge": -1.36, "in_the_perfect_crystal": -1.32}]}, "+4": {"guest": 1.15, "atom_that_it_replaces": -1.32, "nearest_neighbours": [{"element": "O", "count": 2, "mean_charge": -1.3, "in_the_perfect_crystal": -1.32}]}, "+2": {"guest": -0.09, "atom_that_it_replaces": -1.32, "nearest_neighbours": [{"element": "O", "count": 1, "mean_charge": -1.25, "in_the_perfect_crystal": -1.32}]}, "0": {"guest": -1.13, "atom_that_it_replaces": -1.32, "nearest_neighbours": [{"element": "Li", "count": 2, "mean_charge": 0.89, "in_the_perfect_crystal": 0.91}, {"element": "Ta", "count": 2, "mean_charge": 2.92, "in_the_perfect_crystal": 3.05}]}}}, "second_code": {"method": "Our DFT code repeated the stable states in r²SCAN as single points on VASP's structures and spins, with its own PAW files and its own energies of the elements. It then searched each for a lower electronic state, with the spin free and the atoms held. The structures, the band edges, any change in a larger supercell and any hydrogen-like estimate are taken from the first calculation, so those aren't checked.", "levels_above_valence_band": {"(+6/+4)": {"VASP_eV": 2.14, "dft_eV": 2.18, "difference_as_percent_of_the_gap": 0.7}, "(+4/+2)": {"VASP_eV": 2.21, "dft_eV": 2.25, "difference_as_percent_of_the_gap": 0.6}, "(+2/0)": {"VASP_eV": 2.59, "dft_eV": 2.6, "difference_as_percent_of_the_gap": 0.2}}, "formation_energy_from_the_elements_in_mid_gap": {"VASP_eV": 4.79, "dft_eV": 4.65, "difference_as_percent": -2.9}, "search_by_charge": {"+6": "It found no state more than 0.05 eV lower.", "+4": "It found no state more than 0.05 eV lower.", "+2": "It found no state more than 0.05 eV lower.", "0": "It found no state more than 0.05 eV lower."}}, "g0w0": {"method": "Our DFT code ran G₀W₀ from r²SCAN, without spin–orbit coupling, on the host's own cell, with a k-mesh of 3×3×3, and on the defect's closed shells, with the supercell's 80 sites and one k-point. A closed shell's quasiparticle gives the level with the atoms held, and our own code corrects that for the cell's size, taking its charge as a point. VASP's energy of the relaxation that follows is added where an electron leaves, and subtracted where one arrives. A level that takes several electrons at once is the mean of its steps. These levels weren't converged in the cell's size or checked against measurements, and a d or f level can depend strongly on the functional from which G₀W₀ starts.", "host's_gap_eV": 5.8, "levels": {"(+4/+2)": {"r²SCAN's_level_as_percent_of_HSE06's_gap": 41, "G₀W₀'s_level_above_its_valence_band_eV": 2.33, "as_percent_of_its_gap": 40, "steps": [{"from_charge": 4, "to_charge": 3, "G₀W₀'s_level_with_the_atoms_held_eV": 5.18, "change_in_a_larger_supercell_eV": -0.09}, {"from_charge": 2, "to_charge": 3, "G₀W₀'s_level_with_the_atoms_held_eV": 0.63, "r²SCAN's_relaxation_energy_eV": 0.82}]}, "(+2/0)": {"r²SCAN's_level_as_percent_of_HSE06's_gap": 48, "G₀W₀'s_level_above_its_valence_band_eV": 2.77, "as_percent_of_its_gap": 48, "steps": [{"from_charge": 2, "to_charge": 1, "G₀W₀'s_level_with_the_atoms_held_eV": 5.27, "r²SCAN's_relaxation_energy_eV": 2.05, "change_in_a_larger_supercell_eV": -0.03}, {"from_charge": 0, "to_charge": 1, "G₀W₀'s_level_with_the_atoms_held_eV": 1.38, "r²SCAN's_relaxation_energy_eV": 0.99, "change_in_a_larger_supercell_eV": -0.02}]}}}}, "HSE06": {"method": {"name": "HSE06 supercell at one k-point, with the atoms relaxed from where r²SCAN left them after a search in PBEsol, and from the structures that were supplied afterwards, and corrected for its size, with r²SCAN's changes of energy in a larger supercell of 190 atoms", "program": "Our DFT code, after the semilocal runs in VASP 6.6.1, with our own scripts for the search, the relaxations and the size correction", "known_error": "As it's run here, against 18 measured levels of s and p elements on a site (13 in Si or Ge), this method was 0.08 eV off on average, or 9% of the gap (36% at worst), and mostly too high, where guessing mid-gap is 32% off. That passed our mark. The tests of the method as it's run here weren't blind: the calculation, and our rules for which values count, were refined after results on those cases had been seen, though nothing was fitted to them."}, "values": {"host_band_gap_eV": 5.43, "stable_charges": [6, 4, 2, 0], "further_charges_may_be_stable": true, "transition_levels": [{"charges": "+6/+4", "above_valence_band_eV": 2.29, "below_conduction_band_eV": 3.14}, {"charges": "+4/+2", "above_valence_band_eV": 2.34, "below_conduction_band_eV": 3.09}, {"charges": "+2/0", "above_valence_band_eV": 2.7, "below_conduction_band_eV": 2.72}]}}, "DD-RSH-CAM": {"method": {"name": "DD-RSH-CAM supercell at one k-point, with the atoms relaxed from where r²SCAN left them after a search in PBEsol, and from the structures that were supplied afterwards, and corrected for its size, with r²SCAN's changes of energy in a larger supercell of 190 atoms", "program": "Our DFT code, after the semilocal runs in VASP 6.6.1, with our own scripts for the search, the relaxations and the size correction", "known_error": "As it's run here, against 16 measured levels of s and p elements on a site (13 in Si or Ge), this method was 0.10 eV off on average, or 10% of the gap (42% at worst), and mostly too high, where guessing mid-gap is 31% off. That passed our mark. It gave no value for 2 more. The tests of the method as it's run here weren't blind: the calculation, and our rules for which values count, were refined after results on those cases had been seen, though nothing was fitted to them."}, "values": {"host_band_gap_eV": 6.54, "stable_charges": null, "transition_levels": [{"charges": "+5/+4", "above_valence_band_eV": null, "below_conduction_band_eV": null}, {"charges": "+4/+2", "above_valence_band_eV": 3.16, "below_conduction_band_eV": 3.38}, {"charges": "+2/0", "above_valence_band_eV": 3.49, "below_conduction_band_eV": 3.05}]}}}, "formation_energy_from_the_elements_in_mid_gap": {"about": "The guest comes from its element at 0 K, and any atom that it replaces returns to its own, so no compound limits their chemical potentials. The Fermi level is in the middle of HSE06's gap, and each method has its own lowest charge there. The elements have r²SCAN's structures and magnetic orders in each method, but for weak moments and moves worth under 0.05 eV, and any change that r²SCAN found in a larger supercell is added in each. Unless it's noted otherwise, the r²SCAN and rev-vdW-DF2 values are VASP's, shifted by our DFT code's difference from it on single points in r²SCAN. The HSE06 value comes from the same code and supercells as its levels, with no dispersion forces. The rev-vdW-DF2 value comes from single points in VASP on r²SCAN's structures and spins, at each charge within 0.5 eV of the lowest in r²SCAN. HSE06's and rev-vdW-DF2's formation energies haven't been checked against measurements.", "r²SCAN": {"program": "VASP, shifted towards our DFT code", "charge": 0, "energy_eV": 4.65}, "HSE06": {"program": "our DFT code", "charge": 0, "energy_eV": 4.51, "by_charge_with_fermi_level_at_valence_band_top_eV": {"+6": -10.16, "+4": -5.58, "+2": -0.89, "0": 4.51}}, "rev-vdW-DF2": {"program": "VASP, shifted towards our DFT code", "charge": 0, "energy_eV": 4.63}, "agreement": {"on_the_sign": "they agree", "spread_eV": 0.14, "spread_as_percent_of_the_mean_size": 3}}, "explaining_quantities": {"about": "These are for the first supercell, and the charges that came out stable, except those whose energy is only an estimate. Each functional relaxes from the last one's structure, and stops once it's predicted to gain under 8 meV more (16 in r²SCAN, after its first step), so distances may be a few hundredths of an Å off its own minimum, or still the last one's. One k-point can split bonds that should be equal, by as much as 6% for a soft centre in a narrow gap, and so a splitting of that size doesn't show a real distortion. A guest's move off its site may be false too. Orbitals are Kohn–Sham ones at the supercell's one k-point, which misses the band edges, and count from that functional's own valence-band top with no correction for the cell's charge, so they aren't transition levels. The nearest atoms needn't all be bonded.", "host_band_edges_on_r²SCAN's_structure_with_the_mean_potentials_aligned": {"r²SCAN": {"valence_band_top_eV": 0.0, "conduction_band_bottom_eV": 4.33}, "HSE06": {"valence_band_top_eV": -0.72, "conduction_band_bottom_eV": 4.71}}, "host_static_permittivity_in_r²SCAN_principal_values": [34.2, 39.5, 39.5], "r²SCAN": {"moments_and_shares": "within VASP's atomic spheres", "nearest_atoms_of_the_replaced_atom_Å": {"Ta": [1.92, 2.06], "Li": [2.03, 2.27]}, "by_charge": {"+6": {"nearest_atoms_Å": {"O": [1.57], "Li": [2.31]}, "guest_off_its_site_Å": 1.56, "largest_move_of_a_host_atom_Å": 2.26, "the_cell's_moment_μB": 0, "highest_filled_orbital": {"eV": 0.14, "percent_on_the_guest": 4}, "lowest_empty_orbital": {"eV": 4.24, "percent_on_the_guest": 1}}, "+4": {"nearest_atoms_Å": {"O": [1.63], "Li": [2.31], "Ta": [2.53]}, "guest_off_its_site_Å": 1.45, "largest_move_of_a_host_atom_Å": 0.51, "the_cell's_moment_μB": 0, "highest_filled_orbital": {"eV": 0.87, "percent_on_the_guest": 36}, "lowest_empty_orbital": {"eV": 4.03, "percent_on_the_guest": 14}}, "+2": {"nearest_atoms_Å": {"O": [1.69], "Li": [2.22, 2.47], "Ta": [2.49]}, "guest_off_its_site_Å": 0.73, "largest_move_of_a_host_atom_Å": 0.74, "the_cell's_moment_μB": 0, "highest_filled_orbital": {"eV": 0.87, "percent_on_the_guest": 43}, "lowest_empty_orbital": {"eV": 3.96, "percent_on_the_guest": 13}}, "0": {"nearest_atoms_Å": {"Li": [2.2, 2.42], "Ta": [2.3, 2.36]}, "guest_off_its_site_Å": 0.36, "largest_move_of_a_host_atom_Å": 0.48, "the_cell's_moment_μB": 0, "highest_filled_orbital": {"eV": 1.31, "percent_on_the_guest": 54}, "lowest_empty_orbital": {"eV": 4.45, "percent_on_the_guest": 0}}}}, "HSE06": {"moments_and_shares": "Hirshfeld's and Voronoi's, in our DFT code", "nearest_atoms_of_the_replaced_atom_Å": {"Ta": [1.91, 2.06], "Li": [2.05, 2.28]}, "by_charge": {"+6": {"nearest_atoms_Å": {"O": [1.56, 1.56], "Li": [2.31]}, "guest_off_its_site_Å": 1.55, "largest_move_of_a_host_atom_Å": 2.26, "the_cell's_moment_μB": 0, "highest_filled_orbital": {"eV": 0.15, "percent_on_the_guest": 5}, "lowest_empty_orbital": {"eV": 5.39, "percent_on_the_guest": 1}}, "+4": {"nearest_atoms_Å": {"O": [1.62], "Li": [2.3], "Ta": [2.54]}, "guest_off_its_site_Å": 1.46, "largest_move_of_a_host_atom_Å": 0.52, "the_cell's_moment_μB": 0, "highest_filled_orbital": {"eV": 1.08, "percent_on_the_guest": 40}, "lowest_empty_orbital": {"eV": 5.27}}, "+2": {"nearest_atoms_Å": {"O": [1.67], "Li": [2.21, 2.47], "Ta": [2.5]}, "guest_off_its_site_Å": 0.76, "largest_move_of_a_host_atom_Å": 0.76, "the_cell's_moment_μB": 0, "highest_filled_orbital": {"eV": 1.03, "percent_on_the_guest": 47}, "lowest_empty_orbital": {"eV": 5.17, "percent_on_the_guest": 17}}, "0": {"nearest_atoms_Å": {"Li": [2.19, 2.41], "Ta": [2.31, 2.37]}, "guest_off_its_site_Å": 0.39, "largest_move_of_a_host_atom_Å": 0.48, "the_cell's_moment_μB": 0, "highest_filled_orbital": {"eV": 1.56, "percent_on_the_guest": 57}, "lowest_empty_orbital": {"eV": 5.61, "percent_on_the_guest": 2}}}}, "DD-RSH-CAM": {"moments_and_shares": "Hirshfeld's and Voronoi's, in our DFT code", "nearest_atoms_of_the_replaced_atom_Å": {"Ta": [1.91, 2.06], "Li": [2.06, 2.28]}, "by_charge": {"+5": {"is_settled": false, "nearest_atoms_Å": {"O": [1.51, 1.52, 2.58], "Li": [2.38]}, "guest_off_its_site_Å": 1.68, "largest_move_of_a_host_atom_Å": 0.87, "the_cell's_moment_μB": 1, "moment_on_the_guest_μB": 0.5, "highest_filled_orbital": {"eV": 0.92, "percent_on_the_guest": 41}, "lowest_empty_orbital": {"eV": 4.15, "percent_on_the_guest": 46}}, "+4": {"is_settled": false, "nearest_atoms_Å": {"Li": [2.3], "Ta": [2.54]}, "guest_off_its_site_Å": 1.47, "largest_move_of_a_host_atom_Å": 0.54, "the_cell's_moment_μB": 0, "highest_filled_orbital": {"eV": 1.36, "percent_on_the_guest": 43}, "lowest_empty_orbital": {"eV": 6.44, "percent_on_the_guest": 16}}, "+2": {"is_settled": false, "nearest_atoms_Å": {"O": [1.66], "Li": [2.23, 2.47], "Ta": [2.5]}, "guest_off_its_site_Å": 0.77, "largest_move_of_a_host_atom_Å": 0.77, "the_cell's_moment_μB": 0, "highest_filled_orbital": {"eV": 1.33, "percent_on_the_guest": 50}, "lowest_empty_orbital": {"eV": 6.35, "percent_on_the_guest": 15}}, "0": {"is_settled": false, "nearest_atoms_Å": {"Li": [2.2, 2.42], "Ta": [2.33, 2.38]}, "guest_off_its_site_Å": 0.4, "largest_move_of_a_host_atom_Å": 0.48, "the_cell's_moment_μB": 0, "highest_filled_orbital": {"eV": 1.96, "percent_on_the_guest": 60}, "lowest_empty_orbital": {"eV": 6.75, "percent_on_the_guest": 1}}}}}, "structure": {"host": {"relaxed_in": "r²SCAN", "relaxed_by": "our DFT code", "cell": {"a": 5.137, "c": 13.801}, "sites": [["Li", "6a", 0, 0, 0], ["Ta", "6a", 0, 0, 0.2171], ["O", "18b", 0.0471, 0.3436, 0.286]], "starting_structure": "a measured one from the Crystallography Open Database"}, "defect_in_r²SCAN": {"supercell_vectors_Å": [[5.137, -8.898, 0.0], [-5.137, -8.898, 0.0], [-5.137, -2.966, -9.201]], "the_16_nearest_atoms_from_the_guest_by_charge_Å": {"+6": [["O", 0.02, 1.17, -1.0], ["O", 0.28, -1.21, -0.96], ["O", 1.44, -0.01, 0.63], ["Li", -1.15, -0.19, 2.0], ["O", -2.28, -0.33, -1.2], ["O", -1.81, 1.66, 1.13], ["O", -1.71, -1.86, 1.07], ["Ta", -0.97, -0.1, -2.66], ["Ta", 1.99, -2.01, 0.17], ["Li", 1.85, 1.54, -1.8], ["O", 0.73, 2.67, 1.17], ["Ta", -0.89, 3.07, 0.12], ["Li", -0.9, -3.16, -0.56], ["O", 0.87, -3.01, 1.16], ["Ta", 1.85, 1.53, 2.4], ["O", 0.18, 1.1, 3.3]], "+4": [["O", -0.07, 1.26, -1.0], ["O", -0.03, -1.17, -1.13], ["Li", -1.28, 0.04, 1.92], ["Ta", 1.96, -1.59, -0.09], ["Li", 1.9, 1.64, -0.78], ["O", -1.92, -1.65, 1.05], ["O", 0.71, -2.53, 1.02], ["Ta", -1.13, 0.08, -2.6], ["O", -1.96, 1.77, 1.03], ["O", -2.53, -0.11, -1.3], ["O", 2.6, -0.15, -1.29], ["O", 0.7, 2.77, 1.07], ["Li", -1.0, -2.94, -0.59], ["Ta", -0.96, 3.12, 0.13], ["Ta", 1.75, 1.73, 2.47], ["O", 0.06, 1.33, 3.27]], "+2": [["O", -0.39, 0.92, -1.37], ["Li", -1.82, -0.31, 1.24], ["Li", 1.54, 1.31, -1.41], ["Ta", 1.38, -1.94, -0.76], ["Ta", 1.25, 1.43, 1.8], ["O", -0.26, -1.71, -2.1], ["O", 0.27, 2.72, 0.54], ["O", -2.4, 1.5, 0.44], ["O", 2.2, -0.46, -1.92], ["O", 0.25, -2.98, 0.37], ["O", -0.35, 1.14, 2.78], ["O", -2.34, -1.96, 0.43], ["O", 2.73, 1.48, 0.35], ["O", -0.7, -1.56, 2.62], ["Ta", -1.36, 2.83, -0.46], ["Ta", -1.36, -0.41, -2.95]], "0": [["Li", -2.03, -0.15, 0.85], ["Ta", 1.08, -1.77, -0.99], ["Ta", 1.02, 1.5, 1.52], ["Li", 1.06, 1.37, -1.7], ["O", 0.06, 2.82, 0.17], ["O", -0.53, -1.49, -2.35], ["O", -0.93, 1.49, -2.26], ["O", -0.59, 1.29, 2.53], ["O", -0.96, -1.51, 2.38], ["O", 0.01, -2.98, 0.03], ["O", 1.95, -0.34, -2.25], ["O", 2.55, 1.59, 0.11], ["O", -2.62, 1.61, 0.09], ["O", -2.54, -1.83, 0.08], ["O", 2.0, 0.12, 2.4], ["O", 2.66, -1.77, 0.06]]}}}, "notes": {"on all the methods": ["Charges from +6 to −2 were calculated, in a supercell of 80 atoms whose images lie 10.3 Å apart. There, at one mean-value k-point, away from Γ, VASP relaxed 111 defect structures with PBEsol, and then, with r²SCAN, the best at each charge that the defect held. A relaxation stops, often at its first step in the second functional, once it is predicted to gain under 4 meV more in the first or 8 meV in the second (16 after its first step), and that gain is counted. One that runs out of steps may have up to 50 meV left. The size correction (after Kumagai and Oba) uses a static permittivity of 34 to 39 by axis. Of the structures in PBEsol, 32 began from random distortions, at charges of +4, +2, +1 and 0. Where PBEsol left other forms near the best there, the lowest few were relaxed in r²SCAN too. Last, nine in PBEsol began from the best structure of a nearby charge. That stage found no clearly lower state that is counted. Since the first supercell's size can decide between close structures, one more of them, at a charge of +4, was relaxed in r²SCAN in a larger one too. No clearly lower state came of that. After all that, two more structures were supplied, since earlier runs suggested a lower state or a further stable charge. At +6 there was one that this study's own search had found and set aside, since atoms that it pushes outwards end in the far half of the first supercell. At +5 there was one that we had relaxed in PBEsol from the structure at the next charge. Each was relaxed in r²SCAN in the first supercell and, if it was sound there, in the larger one, which decides. At +6 and +5 it gave the only state that the defect holds by itself in r²SCAN. A form that had been set aside was also relaxed in PBEsol at any nearby charges that the defect held, and was supplied there only if it then seemed likely to win. At +6 one Li that has left its site ends 3.3 Å from the defect's centre in the first supercell. Such a form may be two defects that would part further in a crystal, and the size correction takes its charge as one point, so its energy is less sure than usual.", "An electron that might trap itself beside it wasn't sought.", "Only the nearest neighbours are listed, so longer bonds may be left out.", "Every value leaves out spin–orbit coupling, which in r²SCAN narrows the host's gap by 0.12 eV (3%).", "The host was relaxed with its symmetry kept. On a coarser k-mesh that both codes took, VASP's gap with the supercell's PAW files differs from our DFT code's in HSE06 by −0.098 eV (−1.8%), and in DD-RSH-CAM by −0.198 eV (−3.0%). The conduction-band bottom is set by our DFT code's gap, so depths below it from VASP's cells would change by as much against VASP's own.", "DD-RSH-CAM's share of exact exchange comes from the electronic permittivity in r²SCAN, and wasn't made self-consistent. Fitted to the screening in the random-phase approximation on r²SCAN's bands, its inverse range is 1.42 Å⁻¹.", "The search can still miss a lower structure. In 91 settled defects of a random sample, twelve further random starting structures at each charge that they held lowered the least energy at some Fermi level by over 0.1 eV in 11, in r²SCAN's first supercell. The median of those falls was 0.4 eV (17% of the gap), and the largest 1.9 eV. Counting unstable charges too, 27 of 424 states fell by over 0.1 eV. This record's values include no such further random structures.", "To scale any error here, 0.1 eV is 1.8% of this crystal's gap in HSE06. The tests and other runs of ours that the methods' notes cite mostly used earlier builds of the programs."], "on r²SCAN": ["Aligned by the mean electrostatic potential, HSE06's valence-band top lies 0.72 eV below r²SCAN's, and its conduction-band bottom 0.38 eV above r²SCAN's, whose gap is 4.33 eV with the supercell's settings. Unless it is said below, a deep level stays put while those edges move, so its depth changes by that edge's shift.", "With r²SCAN, VASP also relaxed the states that are stable or nearly so in a larger supercell, of 190 atoms whose images lie 13.7 Å apart, and corrected them likewise. That changed their energies by +0.47 eV at +6, +0.05 eV at +5, +0.08 eV at +4, −0.01 eV at +3, −0.01 eV at +2, −0.04 eV at +1 and −0.06 eV at 0. The results include those changes, while the structures and the relaxation that follows a capture are the first cell's. Any other charge takes the change of the nearest one that was repeated. Counting from the valence-band top, the first cell alone gave (+6/+2) at 2.30 eV; (+2/0) at 2.61 eV. A still larger cell might move (+6/+4) by up to as much again, either way.", "The level (+6/+4) takes more than one electron at once (negative U), and there the charge +5 lies 0.65 eV higher. The level (+4/+2) takes more than one electron at once (negative U), and there the charge +3 lies 0.67 eV higher. The level (+2/0) takes more than one electron at once (negative U), and there the charge +1 lies 0.29 eV higher.", "At a charge of 0, it has 2 Li at 2.20 to 2.42 Å and 2 Ta at 2.30 to 2.36 Å, where O had 2 Ta at 1.91 to 2.07 Å and 2 Li at 2.04 to 2.28 Å, and lies 0.4 Å off the site. At a charge of +2, it has 1 O at 1.69 Å and 2 Li at 2.22 to 2.47 Å, where O had 2 Ta at 1.91 to 2.07 Å and 2 Li at 2.04 to 2.28 Å (of which 2 Ta are now 2.49 to 2.62 Å away), and lies 0.7 Å off the site, and one O atom has moved 0.7 Å towards the defect's site. At a charge of +4, it has 2 O at 1.62 Å, where O had 2 Ta at 1.91 to 2.07 Å and 2 Li at 2.04 to 2.28 Å (of which 2 Li are now 2.31 to 2.63 Å away and 2 Ta are now 2.53 to 3.48 Å away), and lies 1.4 Å off the site.", "At a charge of +1 the defect can capture a hole from the valence-band top, which frees 2.87 eV. The atoms then move, by 5.3 amu^½ Å in mass-weighted distance, and give 2.33 eV to phonons, so the emission peaks at 0.54 eV. Of that relaxation, 0.34 eV is the correction for the cell's size, mostly for the ions' polarisation beyond it. The motion and its forces are only those within the cell. By the forces that set off that motion, the phonons' mean energy is 21 meV, and so the Huang–Rhys factor is 112. That makes the band 0.52 eV wide at half its height in the cold, and 0.84 eV at 300 K. The two states' parabolas cross 0.03 eV up, which is the classical barrier to capture without light. Any error in HSE06's gap passes into these energies. This capture is at the level (+2/+1), 2.87 eV above the valence-band top and 2.56 eV below the conduction-band bottom. That isn't among the levels above, since the state at a charge of +1 misses being stable by 0.29 eV where it comes nearest. In that state, with one unpaired electron and 64% of the atoms' spin on one S, it has 2 Li at 2.20 to 2.62 Å and 2 Ta at 2.44 to 2.47 Å, where O had 2 Ta at 1.91 to 2.07 Å and 2 Li at 2.04 to 2.28 Å, and lies 0.4 Å off the site. Stiff modes rule the phonons' mean energy, so the Huang–Rhys factor is a lower bound. By these energies so much of what the capture frees goes to phonons that it would hardly give light, so its peak and width are only for information. The hole is taken from its band's edge, though by this method it first traps itself in this crystal, by 0.79 eV, which would lower the zero-phonon line by as much. In our tests of an earlier version of this method in GaN, emission peaks were 0.15 to 0.9 eV too low, or 4 to 26% of its gap.", "At a charge of +6 the correction for the cell's size is 2.2 eV. It takes the charge as a point, and hasn't been tested here at so high a charge, so what rests on that state is less sure than usual. The study stops at a charge of +6, though the defect may have more electrons to lose. So a level may be missing, and the formation energy too high where the Fermi level is low.", "O₂ is taken as no richer than at 1000 K and 1 bar, and all else is at 0 K. With the Fermi level less than 2.01 eV above the valence-band top its energy is below zero, so it would form until it had pushed the Fermi level back.", "The size correction reaches 2.2 eV in the first supercell, so the energy at a charge of +6 and +5 is less sure. In such a compound of Ta, HSE06's gap may be too wide as well as too narrow, and the levels' depths err with it. The edges' error also passes into the formation energies of charged states, and of those with a shallow or localised carrier.", "The chemical potentials rest on energies at 0 K in r²SCAN, by our DFT code, of the elements, the host and any competing phases, each relaxed within its symmetry and searched for lower magnetic states in small cells. Those phases were picked from lists of known and predicted crystals by earlier calculations and learned potentials' estimates, so one may have been missed. Unmeasured cells that seem to be only the host with a little of the guest weren't counted.", "The formation energy depends only on the difference between the two chemical potentials, and other pairs may give the same.", "The potentials depend on a compound of which our lists have no measured structure. If it isn't really so stable, the defect would usually cost less."], "on HSE06": ["Our DFT code then relaxed the perfect cell and seven of the defect's structures in HSE06, on the same lattice. The perfect cell's atoms moved by up to 0.02 Å, which gained 0.08 eV, and the defect's structures were given the same moves beforehand. The valence-band top and the gap of 5.43 eV are HSE06's by our DFT code for the crystal's own cell, whose atoms were relaxed likewise, but on a k-mesh and with its symmetry kept. That narrowed the gap by 0.01 eV.", "At each structure's end our DFT code searched for a lower electronic state, with the net spin free. The atoms were held in that search, so it can miss a state that is lower only once they have moved. For the states that count it found none more than 0.03 eV lower.", "Last, this hybrid relaxed the defect straight from each supplied structure. At +6 and +5 that gave the state that counts, whose gain on relaxing is from there.", "With r²SCAN, VASP also relaxed the states that are stable or nearly so in a larger supercell, of 190 atoms whose images lie 13.7 Å apart, and corrected them likewise. That changed their energies by +0.47 eV at +6, +0.05 eV at +5, +0.08 eV at +4, −0.01 eV at +3, −0.01 eV at +2, −0.04 eV at +1 and −0.06 eV at 0. HSE06 wasn't run in that cell, and its energies at those charges are given the same changes. A still larger cell might move a level by up to as much again, either way. Any other charge takes the change of the nearest one that was repeated.", "As the Fermi level rises through the gap, the defect's charge goes from +6 to +4, then +2, then 0. (+6/+4) lies 2.29 eV above the valence-band top and 3.14 eV below the conduction-band bottom. It takes more than one electron at once (negative U), and there the charge +5 lies 0.86 eV higher. (+4/+2) lies 2.34 eV above the valence-band top and 3.09 eV below the conduction-band bottom. It takes more than one electron at once (negative U), and there the charge +3 lies 0.83 eV higher. (+2/0) lies 2.70 eV above the valence-band top and 2.72 eV below the conduction-band bottom. It takes more than one electron at once (negative U), and there the charge +1 lies 0.44 eV higher. No negative state was found to be stable in the gap.", "Counting from the valence-band top, the study from r²SCAN's energies, in HSE06's gap of 5.44 eV on r²SCAN's structure, has (+6/+4) at 2.14 eV; (+4/+2) at 2.21 eV; (+2/0) at 2.59 eV.", "At a charge of 0, it has 2 Li at 2.19 to 2.41 Å and 2 Ta at 2.31 to 2.37 Å, where O had 2 Ta at 1.90 to 2.07 Å and 2 Li at 2.05 to 2.28 Å, and lies 0.4 Å off the site. At a charge of +2, it has 1 O at 1.67 Å and 2 Li at 2.21 to 2.47 Å, where O had 2 Ta at 1.90 to 2.07 Å and 2 Li at 2.05 to 2.28 Å (of which 2 Ta are now 2.50 to 2.63 Å away), and lies 0.8 Å off the site, and one O atom has moved 0.8 Å towards the defect's site.", "The defect's own relaxation in HSE06 gained 0.16 eV at +6, 0.16 eV at +5, 0.03 eV at +4, 0.03 eV at +3, 0.04 eV at +2, 0.02 eV at +1 and 0.02 eV at 0.", "The following capture's numbers are only for information, and aren't settled, since one of its two states isn't counted as stable. At a charge of +1 the defect can capture a hole from the valence-band top, which frees 3.15 eV. The atoms then move, by 5.4 amu^½ Å in mass-weighted distance, and give 2.92 eV to phonons, so the emission peaks at 0.23 eV. Of that relaxation, 0.39 eV is the correction for the cell's size, mostly for the ions' polarisation beyond it. The motion and its forces are only those within the cell. By the forces that set off that motion, the phonons' mean energy is 25 meV, and so the Huang–Rhys factor is 118. That makes the band 0.63 eV wide at half its height in the cold, and 0.95 eV at 300 K. The two states' parabolas cross 0.00 eV up, which is the classical barrier to capture without light. Any error in HSE06's gap passes into these energies. This capture is at the level (+2/+1), 3.15 eV above the valence-band top and 2.28 eV below the conduction-band bottom. That isn't among the levels above, since the state at a charge of +1 misses being stable by 0.44 eV where it comes nearest. In that state, with one unpaired electron and 67% of the atoms' spin on one S, it has 2 Li at 2.19 to 2.63 Å and 2 Ta at 2.44 to 2.47 Å, where O had 2 Ta at 1.90 to 2.07 Å and 2 Li at 2.05 to 2.28 Å, and lies 0.5 Å off the site.", "At a charge of +6 the correction for the cell's size is 1.0 eV. It takes the charge as a point, and hasn't been tested here at so high a charge, so what rests on that state is less sure than usual. The study stops at a charge of +6, though the defect may have more electrons to lose. So a level may be missing where the Fermi level is low.", "In such a compound of Ta, HSE06's gap may be too wide as well as too narrow, and the levels' depths err with it."], "on DD-RSH-CAM": ["Our DFT code then relaxed the perfect cell and seven of the defect's structures in DD-RSH-CAM, on the same lattice. The perfect cell's atoms moved by up to 0.04 Å, which gained 0.30 eV, and the defect's structures were given the same moves beforehand. The valence-band top and the gap of 6.54 eV are DD-RSH-CAM's by our DFT code for the crystal's own cell, whose atoms were relaxed likewise, but on a k-mesh and with its symmetry kept. That narrowed the gap by 0.01 eV. DD-RSH-CAM's share of exact exchange falls from 100% at short range to 22% at long range, which is the inverse of the crystal's electronic permittivity, and is half way between at 0.3 Å. Where a band edge is made of d levels whose shell isn't full, DD-RSH-CAM's gap can be far too wide: by 1 to 3 eV in the monoxides from MnO to NiO (Liu et al., 2020, J. Phys.: Condens. Matter 32, 015502). In our tests it is 0.7 eV too wide in TiO₂, whose shell is empty, and in LiCoO₂, whose cobalt has no moment, it is 6.5 eV where HSE06 gives 4.2.", "This hybrid lacks a form that a semilocal search found. A form at a charge of +6, which couldn't be counted, may leave +5 unstable, so the energy and levels at +5 aren't settled.", "At each structure's end our DFT code searched for a lower electronic state, with the net spin free. The atoms were held in that search, so it can miss a state that is lower only once they have moved. For the states that count it found none more than 0.03 eV lower.", "Last, this hybrid relaxed the defect straight from each supplied structure. At +5 that gave the state that counts, whose gain on relaxing is from there. At +6 that came to no usable end.", "With r²SCAN, VASP also relaxed the states that are stable or nearly so in a larger supercell, of 190 atoms whose images lie 13.7 Å apart, and corrected them likewise. That changed their energies by +0.47 eV at +6, +0.05 eV at +5, +0.08 eV at +4, −0.01 eV at +3, −0.01 eV at +2, −0.04 eV at +1 and −0.06 eV at 0. DD-RSH-CAM wasn't run in that cell, and its energies at those charges are given the same changes. A still larger cell might move a level by up to as much again, either way. Any other charge takes the change of the nearest one that was repeated.", "As the Fermi level rises through the gap, the defect's charge seems to go from +5 to +4, then +2, then 0. (+5/+4) isn't settled, and came out 2.27 eV above the valence-band top and 4.27 eV below the conduction-band bottom. (+4/+2) lies 3.16 eV above the valence-band top and 3.38 eV below the conduction-band bottom. It takes more than one electron at once (negative U), and there the charge +3 lies 0.88 eV higher. (+2/0) lies 3.49 eV above the valence-band top and 3.05 eV below the conduction-band bottom. It takes more than one electron at once (negative U), and there the charge +1 lies 0.49 eV higher. No negative state was found to be stable in the gap.", "Counting from the valence-band top, the study from r²SCAN's energies, in HSE06's gap of 5.4 eV, has (+6/+4) at 2.14 eV; (+4/+2) at 2.21 eV; (+2/0) at 2.59 eV. That puts (+6/+4) 3.30 eV, (+4/+2) 3.23 eV and (+2/0) 2.85 eV below HSE06's conduction-band bottom.", "At a charge of 0, it has 2 Li at 2.20 to 2.42 Å and 2 Ta at 2.33 to 2.38 Å, where O had 2 Ta at 1.90 to 2.06 Å and 2 Li at 2.06 to 2.29 Å, and lies 0.4 Å off the site. At a charge of +2, it has 1 O at 1.66 Å and 2 Li at 2.23 to 2.47 Å, where O had 2 Ta at 1.90 to 2.06 Å and 2 Li at 2.06 to 2.29 Å (of which 2 Ta are now 2.50 to 2.62 Å away), and lies 0.8 Å off the site, and one O atom has moved 0.8 Å towards the defect's site. At a charge of +4, it has 2 O at 1.59 Å, where O had 2 Ta at 1.90 to 2.06 Å and 2 Li at 2.06 to 2.29 Å (of which 2 Li are now 2.30 to 2.64 Å away and 2 Ta are now 2.54 to 3.50 Å away), and lies 1.5 Å off the site. At a charge of +5, with one unpaired electron and 50% of the atoms' spin on one S, it has 2 O at 1.52 Å, where O had 2 Ta at 1.90 to 2.06 Å and 2 Li at 2.06 to 2.29 Å (of which 2 Li are now 2.38 to 2.73 Å away and 2 Ta are now 2.80 to 3.65 Å away), and lies 1.7 Å off the site, and one Li atom has moved 0.9 Å away from the defect's site.", "The defect's own relaxation in DD-RSH-CAM gained 0.27 eV at +5, 0.08 eV at +4, 0.10 eV at +3, 0.09 eV at +2, 0.04 eV at +1 and 0.04 eV at 0.", "The following capture's numbers are only for information, and aren't settled, since one of its two states isn't counted as stable. At a charge of +1 the defect can capture an electron from the conduction-band bottom, which frees 3.54 eV. The atoms then move, by 2.3 amu^½ Å in mass-weighted distance, and give 1.15 eV to phonons, so the emission peaks at 2.39 eV. Of that relaxation, 0.41 eV is the correction for the cell's size, mostly for the ions' polarisation beyond it. The motion and its forces are only those within the cell. By the forces that set off that motion, the phonons' mean energy is 61 meV, and so the Huang–Rhys factor is 19. That makes the band 0.62 eV wide at half its height in the cold, and 0.69 eV at 300 K. The two states' parabolas cross 1.2 eV up, which is the classical barrier to capture without light. Any error in DD-RSH-CAM's gap passes into these energies. This capture is at the level (+1/0), 3.00 eV above the valence-band top and 3.54 eV below the conduction-band bottom. That isn't among the levels above, since the state at a charge of +1 misses being stable by 0.49 eV where it comes nearest. In that state, with one unpaired electron and 68% of the atoms' spin on one S, it has 2 Li at 2.19 to 2.65 Å and 2 Ta at 2.44 to 2.47 Å, where O had 2 Ta at 1.90 to 2.06 Å and 2 Li at 2.06 to 2.29 Å, and lies 0.5 Å off the site.", "At a charge of +5 the correction for the cell's size is 0.9 eV. It takes the charge as a point, and hasn't been tested here at so high a charge, so what rests on that state is less sure than usual."]}, "run_times": ["HSE06 single point, with a search for lower states, in our DFT code, 2 runs (80 atoms): 387 to 482 s each on 8 vCPUs (AMD EPYC).", "HSE06 relaxation, with a search for lower states, in our DFT code, 8 runs (80 atoms): 239 to 1,313 s each on 8 vCPUs (AMD EPYC, Intel Xeon).", "HSE06 band edges of the host in our DFT code (10 atoms): 16 s on 16 vCPUs (AMD EPYC).", "HSE06 relaxation of the host's own cell in our DFT code (10 atoms): 72 s on 8 vCPUs (Intel Xeon).", "HSE06 band edges of the host in our DFT code (10 atoms): 183 s on 8 vCPUs (Intel Xeon).", "DD-RSH-CAM single point, with a search for lower states, in our DFT code, 2 runs (80 atoms): 613 to 806 s each on 8 vCPUs (AMD EPYC, Intel Xeon).", "DD-RSH-CAM relaxation, with a search for lower states, in our DFT code, 8 runs (80 atoms): 610 to 2,304 s each on 8 vCPUs (AMD EPYC, Intel Xeon).", "DD-RSH-CAM band edges of the host in our DFT code (10 atoms): 32 s on 16 vCPUs (AMD EPYC).", "DD-RSH-CAM relaxation of the host's own cell in our DFT code (10 atoms): 115 s on 8 vCPUs (AMD EPYC).", "DD-RSH-CAM band edges of the host in our DFT code (10 atoms): 120 s on 8 vCPUs (AMD EPYC).", "HSE06 single point of a reference in our DFT code, 2 runs (2 to 32 atoms): 10 to 114 s each on 8 vCPUs (AMD EPYC).", "r²SCAN single point, with a search for lower states, in our DFT code, 5 runs (80 atoms): 48 to 76 s each on 8 vCPUs (AMD EPYC, Intel Xeon).", "r²SCAN single point of a reference in our DFT code, 2 runs (2 to 32 atoms): 9 to 12 s each on 8 vCPUs (AMD EPYC).", "G₀W₀ of the host in our DFT code (10 atoms): 7 s on 16 vCPUs (AMD EPYC).", "G₀W₀ of a doped supercell in our DFT code, 3 runs (80 atoms): 67 to 109 s each on 16 vCPUs (AMD EPYC, Intel Xeon)."]}